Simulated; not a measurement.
{"formula": "Li3Sc3SiS8", "space_group": "R-3m", "property": "spin–orbit splittings at the band edges", "method": {"name": "r²SCAN with spin–orbit coupling", "program": "dft", "known_error": "In our tests on 11 semiconductors with no atom heavier than tellurium, r²SCAN's split-off energies were typically 5% under the measured ones (in Carrier and Wei, arXiv:cond-mat/0403409), while its gaps are usually too narrow, and its spin splittings have had only one test against measurement (Sakano et al., arXiv:1205.3005)."}, "notes": ["The bands, and so the gap, were made self-consistent with spin–orbit coupling, with no atom moved.", "The crystal has an inversion, which with time reversal keeps every level twofold, so no band's spins are split."], "structure": {"cell": {"a": 7.274, "c": 18.219}, "sites": [["Li", "9d", 0.5, 0, 0.5], ["Sc", "9e", 0.5, 0, 0], ["Si", "3a", 0, 0, 0], ["S", "6c", 0, 0, 0.2537], ["S", "18h", 0.1519, 0.8481, 0.0748]], "relaxed_in": "r²SCAN", "starting_structure": "a calculated one from the Alexandria database"}, "values": {"r²SCAN_gap_without_the_coupling_eV": 1.02, "r²SCAN_gap_with_the_coupling_eV": 0.99, "valence_top_at": "Γ", "conduction_bottom_at": "Γ", "valence_spin_splitting_meV": 0, "valence_spin_splitting_coefficient_α_eV_Å": 0, "conduction_spin_splitting_meV": 0, "conduction_spin_splitting_coefficient_α_eV_Å": 0}, "ground_state": {"method": "r²SCAN", "program": "dft", "energy_above_hull_meV_per_atom": 63, "magnetic_order": "none"}, "notes_on_the_results": {"notes": ["Without the coupling, the valence edge at Γ has three levels within 224 meV. With it, the second pair of levels there lies 55 meV lower than the first, and the third 266 meV lower. The closest fit to one threefold level has a split-off energy of 96 meV. That doesn't count as a value, since unrelated levels can fit an energy so far under their spread by chance.", "Without the coupling, the conduction edge isn't a threefold level that lies clear of the other bands, so it gets no split-off energy.", "The remaining notes are on the crystal's structure and ground state.", "At its size, the gap in r²SCAN is typically 20 to 40% too narrow, by our tests, and can be under half the real one."]}, "run_times": {"this_property": ["r²SCAN+SOC single point with band energies (15 atoms, 50 k-points, with a search for the band edges over many further k-points): 21 s on 16 vCPUs (Intel Xeon)."]}}